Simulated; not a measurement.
{"material": "amorphous B₅₅Si₄₅ oxide", "family": "silicate glasses and oxynitrides", "design": {"base": "B", "second": "Si", "second_percent": 45, "third": null, "third_percent": 0, "fourth": null, "fourth_percent": 0, "nitrogen": 0}, "nominal_atomic_percent": {"B": 20.18, "O": 63.3, "Si": 16.51}, "method": "One cell of this glass, which learned potentials quenched from the melt and DFT then relaxed. One cell's values scatter about the glass's. Springs kept the hot anions from pairing. So fast a quench leaves more disorder than a real glass has, and the composition may really crystallise or unmix. VASP then calculated the cells in r²SCAN+rVV10 at one k-point, without spin. A learned potential proposes how the ions follow a strain or a field, and directions in which it slides are pinned. That can leave one cell's modulus a fifth too high. The moduli are Voigt's averages, an upper bound. Neighbours are counted within 1.32 times the cation's usual distance to its three nearest anions, and their means are over the cations. The mean bond length averages each kind of bond's median. The formation energy is from the elements' crystals and molecules, with no correction. The electrons' responses are plain r²SCAN's. The spectrum is of independent electrons on a finer mesh, with the empty bands raised by HSE06's shift. Tauc's line is fitted where α is 30,000 to 200,000 per cm, and no gap is given where it ends well below the cells' lowest transitions. The index is at 633 nm, from ε∞ in a finite field, with that spectrum's dispersion.", "check_against_measurements": {"summary": "Against measurements on dense films and bulk glasses of oxides and oxynitrides, this method's mean error, and its root-mean-square error in a change, were: density 1% low and 5% (45 cases); Young's modulus 18% low and 21% (29 cases); index 1% high and 3% (34 cases); dielectric constant κ 3% low and 37% (76 cases); Tauc gap 13% low and 23% (31 cases, and 1 with no value). Over amorphous materials of all sorts, they were 1% high and 2% for 50 bond lengths, and 1% high and 13% for 53 coordination numbers. No formation energy or thermal conductivity was compared.", "properties": {"density": {"bar": "met", "least_change_taken_as_resolved": "12%"}, "Young's modulus": {"bar": "missed, with an error in a change of 21% (23% among films), against a bar of 11% and 64% for predicting no change", "least_change_taken_as_resolved": "26%"}, "refractive index": {"bar": "missed, with an error in a change of 4.1% among films, against a bar of 3.5% and 19% for predicting no change", "least_change_taken_as_resolved": "7%"}, "dielectric constant κ": {"bar": "missed, with an error in a change of 37% (45% among films), against a bar of 15% and 90% for predicting no change", "least_change_taken_as_resolved": "57%"}, "Tauc gap": {"bar": "missed, with an error in a change of 23%, against a bar of 9% and 39% for predicting no change", "least_change_taken_as_resolved": "26%"}, "mean bond length": {"bar": "missed, with an error in a change of 2.7% among films, against a bar of 2% and 22% for predicting no change", "least_change_taken_as_resolved": "4%"}, "mean coordination number": {"bar": "missed, with an error in a change of 13% (15% among films), against a bar of 10% and 69% for predicting no change", "least_change_taken_as_resolved": "17%"}}}, "atoms_in_the_cell": {"B": 20, "O": 62, "Si": 16}, "density_g_per_cm3": 1.953, "youngs_modulus_gpa": 27.821, "mean_coordination": 3.444, "mean_bond_length_angstrom": 1.495, "formation_energy_ev_per_atom": -2.735, "static_dielectric_constant": 3.376, "refractive_index": 1.445, "tauc_gap_ev": 8.241, "bulk_modulus_gpa": 16.21, "shear_modulus_gpa": 11.459, "electronic_dielectric_constant": 2.067, "hse06_gap_between_levels_at_gamma_ev": 7.513, "failures": [], "structure_from_the_learned_potential": {"cubic_cell_side_angstrom": 11.204, "positions_angstrom": {"B": [[0.779, 0.253, 7.914], [10.668, 2.644, 4.213], [3.367, 1.389, 5.536], [7.357, 8.432, 3.422], [9.155, 6.732, 9.136], [9.953, 2.756, 1.733], [3.104, 8.171, 3.056], [7.989, 1.592, 7.565], [2.656, 8.809, 5.489], [0.915, 1.605, 6.052], [7.427, 0.628, 5.371], [4.294, 10.599, 6.366], [7.754, 5.655, 10.878], [4.061, 5.872, 6.024], [1.342, 8.888, 7.608], [4.528, 4.453, 8.022], [1.626, 1.907, 9.561], [10.612, 9.918, 2.459], [6.209, 9.817, 7.869], [1.557, 5.057, 5.683]], "O": [[9.606, 5.822, 3.238], [1.025, 10.202, 7.458], [0.907, 8.189, 8.685], [5.574, 4.132, 8.825], [2.866, 5.42, 5.555], [6.519, 10.402, 9.076], [6.818, 7.267, 3.849], [9.75, 10.865, 2.068], [2.574, 1.969, 10.547], [7.144, 4.074, 5.033], [1.07, 4.537, 6.853], [1.574, 5.665, 9.187], [6.807, 10.873, 4.653], [7.995, 6.216, 9.658], [7.644, 4.235, 2.497], [7.453, 0.593, 6.748], [7.334, 0.569, 2.08], [1.245, 0.659, 9.133], [10.906, 9.808, 3.812], [6.799, 4.679, 11.03], [1.056, 3.033, 9.029], [10.346, 6.469, 9.732], [7.108, 9.007, 7.223], [0.105, 1.101, 7.03], [5.682, 2.685, 3.264], [6.599, 9.302, 2.676], [4.348, 7.646, 2.911], [2.458, 8.241, 4.27], [2.46, 8.526, 1.911], [10.735, 7.43, 4.858], [5.344, 2.271, 10.801], [11.126, 9.09, 1.507], [8.319, 10.942, 10.997], [4.913, 0.205, 2.905], [4.079, 4.224, 11.125], [8.318, 2.816, 7.057], [4.686, 6.905, 5.389], [4.45, 0.74, 6.104], [9.114, 7.458, 7.978], [8.44, 6.081, 0.787], [4.784, 5.339, 7.037], [2.033, 8.263, 6.595], [10.535, 2.332, 2.895], [10.006, 4.067, 1.359], [5.325, 5.224, 3.465], [9.304, 1.903, 0.899], [8.647, 8.706, 3.714], [9.789, 3.471, 4.885], [0.512, 2.08, 4.858], [9.517, 9.332, 6.143], [8.15, 1.3, 8.878], [0.733, 5.165, 4.593], [4.961, 9.949, 7.339], [1.143, 7.363, 11.154], [0.683, 6.717, 2.473], [3.4, 9.95, 5.554], [3.387, 1.9, 4.283], [3.588, 2.169, 1.7], [3.299, 3.914, 8.219], [2.264, 1.513, 6.331], [8.046, 1.644, 4.718], [9.083, 10.021, 8.653]], "Si": [[6.444, 4.067, 3.554], [1.736, 4.317, 8.326], [9.942, 8.82, 4.676], [8.674, 0.445, 1.193], [8.71, 8.941, 7.494], [8.342, 3.071, 5.451], [8.005, 10.97, 9.432], [6.429, 10.864, 3.05], [0.696, 6.932, 9.674], [8.917, 5.091, 1.985], [11.068, 6.263, 3.789], [3.805, 2.6, 0.167], [4.397, 1.742, 3.027], [5.549, 3.875, 10.419], [5.277, 6.783, 3.894], [1.037, 7.917, 1.45]]}}, "structure_relaxed_by_dft": {"cubic_cell_side_angstrom": 11.212, "positions_angstrom": {"B": [[0.806, 0.159, 7.861], [10.647, 2.678, 4.208], [3.37, 1.393, 5.469], [7.392, 8.35, 3.424], [9.122, 6.757, 9.197], [9.911, 2.803, 1.703], [3.152, 8.135, 3.026], [8.028, 1.548, 7.596], [2.712, 8.819, 5.466], [0.909, 1.563, 6.005], [7.468, 0.582, 5.396], [4.332, 10.641, 6.339], [7.691, 5.777, 10.991], [3.923, 6.115, 6.137], [1.377, 8.799, 7.574], [4.315, 4.869, 8.213], [1.669, 1.838, 9.475], [10.66, 9.928, 2.466], [6.24, 9.831, 7.867], [1.594, 5.07, 5.642]], "O": [[9.647, 5.8, 3.257], [1.024, 10.104, 7.433], [0.924, 8.065, 8.617], [5.428, 4.668, 8.964], [2.892, 5.488, 5.487], [6.557, 10.383, 9.094], [6.852, 7.166, 3.81], [9.816, 10.888, 2.061], [2.611, 1.962, 10.46], [7.1, 3.995, 5.063], [1.111, 4.55, 6.814], [1.459, 5.553, 9.246], [6.841, 10.839, 4.671], [7.953, 6.304, 9.758], [7.664, 4.223, 2.547], [7.497, 0.543, 6.774], [7.37, 0.503, 2.106], [1.32, 0.575, 9.062], [10.916, 9.807, 3.828], [6.709, 4.83, 11.173], [1.06, 2.931, 8.913], [10.31, 6.515, 9.81], [7.127, 9.005, 7.219], [0.124, 0.994, 6.97], [5.71, 2.609, 3.227], [6.63, 9.242, 2.709], [4.373, 7.551, 2.897], [2.524, 8.258, 4.243], [2.512, 8.498, 1.88], [10.808, 7.419, 4.85], [5.345, 2.448, 10.637], [11.186, 9.096, 1.523], [8.35, 10.907, 11.028], [4.941, 0.126, 2.909], [3.98, 4.268, 0.021], [8.323, 2.782, 7.087], [4.785, 6.886, 5.411], [4.468, 0.771, 6.046], [9.098, 7.414, 7.994], [8.391, 6.185, 0.895], [4.241, 5.995, 7.454], [2.122, 8.222, 6.566], [10.504, 2.437, 2.878], [9.931, 4.107, 1.28], [5.306, 5.141, 3.479], [9.277, 1.906, 0.901], [8.68, 8.632, 3.733], [9.774, 3.487, 4.916], [0.469, 2.067, 4.836], [9.544, 9.285, 6.154], [8.226, 1.247, 8.901], [0.764, 5.134, 4.551], [5.007, 10.02, 7.323], [1.171, 7.376, 11.132], [0.703, 6.713, 2.445], [3.432, 9.971, 5.548], [3.378, 1.859, 4.193], [3.681, 2.044, 1.59], [3.301, 3.955, 8.237], [2.268, 1.515, 6.269], [8.091, 1.603, 4.748], [9.11, 9.962, 8.679]], "Si": [[6.439, 4.0, 3.564], [1.707, 4.276, 8.304], [9.977, 8.792, 4.684], [8.704, 0.429, 1.205], [8.726, 8.902, 7.5], [8.342, 3.043, 5.482], [8.049, 10.93, 9.46], [6.461, 10.805, 3.072], [0.669, 6.889, 9.685], [8.9, 5.12, 2.012], [11.114, 6.251, 3.771], [3.816, 2.609, 0.09], [4.425, 1.668, 2.967], [5.459, 4.101, 10.476], [5.302, 6.7, 3.893], [1.076, 7.915, 1.427]]}}, "run_times": ["melt and quench on the learned potential PET-MAD-S 1.6, 6 runs (98 to 101 atoms): 3,330 to 10,803 s each on 4 vCPUs (AMD EPYC, Intel Xeon).", "r²SCAN+rVV10 relaxation in VASP, 6 runs (98 to 101 atoms): 198 to 913 s each on 16 vCPUs (AMD EPYC, Intel Xeon).", "r²SCAN response to a field in VASP, 4 runs (98 to 101 atoms): 693 to 1,843 s each on 16 vCPUs (AMD EPYC, Intel Xeon).", "r²SCAN+rVV10 force constants in VASP, 4 runs (98 to 101 atoms): 556 to 1,531 s each on 16 vCPUs (AMD EPYC).", "r²SCAN+rVV10 elastic constants in VASP, 6 runs (98 to 101 atoms): 639 to 1,144 s each on 16 vCPUs (AMD EPYC, Intel Xeon).", "HSE06 levels in VASP, 4 runs (98 to 101 atoms): 91 to 168 s each on 16 vCPUs (AMD EPYC, Intel Xeon).", "r²SCAN optical spectrum in VASP, 4 runs (98 to 101 atoms): 321 to 542 s each on 16 vCPUs (AMD EPYC, Intel Xeon).", "r²SCAN response to a field in VASP (again, by damped steps, as the Born charges had missed their sum rule), 3 runs (98 to 101 atoms): 947 to 5,569 s each on 16 vCPUs (AMD EPYC, Intel Xeon)."]}